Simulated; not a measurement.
{"formula": "CsTl2CeBr6", "space_group": "P2_1/c", "property": "relaxed structure and formation energy", "method": {"name": "r²SCAN+U (U = 1 eV on Ce)", "program": "dft", "known_error": "On oxides and halides of Ce and uranium in our tests, it missed measured formation enthalpies by 0.04 eV per atom on average."}, "notes": ["A learned potential took the relaxation's first steps, and DFT finished it. No distortion of lower symmetry was looked for, except any that an order of spins or orbitals brings, so the crystal may be unstable against one.", "The values with spin–orbit coupling rest on a further run, with no atom moved and the spins started along c. All the others leave it out.", "The hull is built from a list of measured and predicted phases of these elements, in the same method. Most of those were relaxed by a learned potential and then loosely by DFT, which in a few left the potential's cell as it was.", "The energies of the metals with a U, and of O₂, F₂ and Cl₂, each have a shift that is fitted to measured formation enthalpies.", "A label such as Br1 counts that element's sites, in the structure's order.", "The formation energy is relative to bcc Cs, hcp Tl, Ce's fitted energy and solid Br₂.", "Our list of phases has no other structure of this formula, so none was compared.", "The electrons with a U may settle in several states, and this is the lowest that a search found in this cell. The moment on Ce is the spin alone, without the orbital moment, which opposes the spin and is usually larger.", "The formation energy isn't corrected for spin–orbit coupling.", "In our tests on UO₂, CeO₂ and CeF₃, the gap in r²SCAN+U was about 1 to 3 eV too narrow (against the measured gaps in Chen and Kaltsoyannis, J. Phys. Chem. C 126, 11426, 2022; Lukens et al., Chemical Science, 2023; and Itoh et al., Journal of Luminescence, 2009).", "r²SCAN+U can choose the wrong magnetic order, or give one to a crystal that really has none."], "caution": "Some of these results are doubtful; see the notes after them.", "values": {"formation_energy_eV_per_atom": -1.705, "energy_above_hull_meV_per_atom": 31, "band_gap_eV": 2.15, "gap_is_direct": true, "least_direct_gap_eV": 2.15, "density_g_per_cm3": 4.69, "volume_Å3_per_atom": 41.12, "magnetic_order": "ferromagnetic", "kind_of_order_is_decided_in_this_method": false, "net_moment_μB_per_formula_unit": 1.0, "band_gap_with_spin_orbit_eV": 2.06, "dimensions_of_bonding": 3, "is_polar": false, "nearest_neighbours_Å": {"Ce–Br": 2.91, "Tl–Br": 3.26, "Cs–Br": 3.49}, "neighbours": {"Cs": "6 Br (2 at 3.49, 2 at 3.63 and 2 at 3.75 Å)", "Tl": "6 Br at 3.26 to 3.51 Å", "Ce": "6 Br (2 at 2.91, 2 at 2.92 and 2 at 2.94 Å) [CeBr₆ octahedron, angles 87 to 93°]", "Br1": "1 Ce at 2.91 Å, 2 Tl at 3.26 and 3.32 Å and 1 Cs at 3.49 Å", "Br2": "1 Ce at 2.94 Å, 2 Tl at 3.40 and 3.51 Å and 1 Cs at 3.75 Å", "Br3": "1 Ce at 2.92 Å, 2 Tl at 3.28 and 3.40 Å and 1 Cs at 3.63 Å"}, "lowest_mixture_of_other_formulas": [{"formula": "Tl2CeBr5", "space_group": "Pnma", "share_of_atoms": 0.533, "formation_energy_eV_per_atom": -1.652, "structure_is_from": "Alexandria"}, {"formula": "Cs3CeBr6", "space_group": "P2_1/c", "share_of_atoms": 0.333, "formation_energy_eV_per_atom": -2.173, "structure_is_by_analogy": true}, {"formula": "TlBr", "space_group": "Cmcm", "share_of_atoms": 0.133, "formation_energy_eV_per_atom": -0.975, "structure_is_from": "the Materials Project"}], "energy_above_that_mixture_meV_per_atom": 31}, "structure": {"cell": {"a": 7.855, "b": 9.174, "c": 13.372, "beta": 121.41}, "sites": [["Cs", "2a", 0, 0, 0], ["Tl", "4e", 0.1999, 0.062, 0.7225], ["Ce", "2d", 0.5, 0, 0.5], ["Br", "4e", 0.1501, 0.1533, 0.4681], ["Br", "4e", 0.2347, 0.7497, 0.8837], ["Br", "4e", 0.4335, 0.1103, 0.2771]], "relaxed_in": "r²SCAN+U (U = 1 eV on Ce)", "before_relaxation": {"source": "a calculated one from the Alexandria database", "space_group": "P2_1/c", "cell": {"a": 8.003, "b": 9.175, "c": 13.9, "beta": 122.38}, "sites": [["Cs", "2a", 0, 0, 0], ["Tl", "4e", 0.2018, 0.0556, 0.7155], ["Ce", "2d", 0.5, 0, 0.5], ["Br", "4e", 0.1572, 0.1554, 0.4708], ["Br", "4e", 0.2334, 0.7491, 0.8868], ["Br", "4e", 0.4247, 0.1075, 0.2814]]}}, "notes_on_the_results": {"notes": ["Through its 6 Br, Tl shares edges with 1 Tl and 2 Ce, and corners with 4 Tl (Tl–Br–Tl 115 to 143°) and 2 Ce. Through its 6 Br, Ce shares edges with 4 Tl, and corners with 4 Tl. That count leaves out Cs.", "The magnetic order is undecided, since the lowest states are too close to rank with confidence. The spins lie 7.9 Å or more apart and hardly couple, so they would be paramagnetic at all but the lowest temperatures.", "Occupations of the f shells' natural orbitals, out of 1 for each spin, with U = 1 eV on Ce: Ce, majority 1.00, 0.04, 0.03 × 2, 0.01 × 3 and minority 0.02 × 3, 0.01 × 3, 0.00.", "The band gap is direct, at the zone-boundary point k = (0.5, 0, 0). Both edges of the gap belong to the majority spin. Here k is in the reciprocal axes of the conventional cell."]}, "run_times": {"relaxation_and_ground_state": ["The learned potential PET-MAD, first guess at the structure, which DFT may not use (20 atoms): 14 s on 4 vCPUs (AMD EPYC).", "r²SCAN+U single point, 6 runs (20 atoms): from 51 s (8 k-points, spin-polarised, light settings) to 3.0 min (12 k-points, spin-polarised) on 4 vCPUs (Intel Xeon), summing to 10 min.", "r²SCAN+U single point, 8 runs (spin-polarised, light settings): from 17 s to 86 s (both of those: 40 atoms, 9 k-points) on 16 vCPUs, summing to 5.3 min.", "r²SCAN+U search for the lowest filling of the orbitals, 2 runs (20 atoms, 4 k-points, spin-polarised, light settings): 63 s to 3.6 min each on 4 vCPUs (Intel Xeon).", "r²SCAN+U relaxation, 3 runs (20 atoms, spin-polarised): from 3.0 min to 4.7 min (both of those: 54 k-points, 2 steps) on 16 vCPUs (Intel Xeon), summing to 11 min.", "r²SCAN+U single point with band energies, 3 runs (20 atoms, spin-polarised): from 50 s (12 k-points, bands at 13 k-points) to 2.6 min (54 k-points, bands at 38 k-points) on 16 vCPUs, summing to 4.6 min.", "r²SCAN+U+SOC single point with band energies (20 atoms, 12 k-points, bands at 13 k-points): 6.3 min on 16 vCPUs (Intel Xeon).", "Together these used 8.3 vCPU-hours."]}}